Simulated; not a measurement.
{"formula": "Y4CuZn2Al", "space_group": "R-3m", "property": "optical response and colour of a metal", "method": {"name": "r²SCAN", "program": "dft", "known_error": "In our tests on 21 metals, its reflectance near 633 nm missed the measured one by 4 percentage points in the median, but by 19 to 28 in copper, TiN and AuAl₂, and in an earlier test by 38 in VN."}, "notes": ["The spectrum is that of independent particles, without local fields or spin–orbit coupling. The free electrons' damping isn't calculated, but taken as 0.1 eV. The transitions between bands are smeared by 0.1 eV, and their lifetimes, which would smooth peaks and dips, are left out.", "A reflectance is a flat surface's at normal incidence, and the colour is that of its mirror reflection in daylight. They and ε are means over polarisations. The film is free-standing and has that mean ε, and the sunlight is AM1.5G. The sphere is far smaller than the wavelength, and a value for a range is a mean over photon energy.", "The lowest plasmon is taken as the first energy at which ε₁ rises through zero with an ε₂ under 2, or under 5 if that zero is sharp. The strongest peak of energy loss can lie far higher. Over 8 eV ε₁ often grazes zero, so the plasmon can be many eV wide, and another zero could have counted. Its energy hasn't been tested against measurement."], "structure": {"cell": {"a": 5.029, "c": 24.578}, "sites": [["Y", "6c", 0, 0, 0.1208], ["Y", "6c", 0, 0, 0.3713], ["Cu", "3a", 0, 0, 0], ["Zn", "6c", 0, 0, 0.2464], ["Al", "3b", 0, 0, 0.5]], "relaxed_in": "r²SCAN", "starting_structure": "a calculated one from the Alexandria database"}, "values": {"unscreened_plasma_energy_of_free_electrons_eV": 3.6, "polarisation_of_plasmon_and_onset": "none, as they are those of the mean ε", "lowest_plasmon_eV": 12.78, "interband_onset_eV": null, "reflectance_percent": {"450 nm": 49, "550 nm": 49, "633 nm": 49, "650 nm": 49}, "permittivity_at_633_nm": {"ε1": 3.4, "ε2": 18}, "interband_ε2": {"0.5 eV": 37, "0.75 eV": 15, "1 eV": 10, "1.25 eV": 14, "1.5 eV": 19, "2 eV": 17, "3 eV": 14, "5 eV": 5.6}, "colour_CIELAB": {"L*": 76, "a*": -1, "b*": 0, "C*": 1}, "sunlight_absorbed_by_an_opaque_piece_percent": 48, "daylight_through_a_10_nm_film_percent": 26, "width_of_hyperbolic_range_eV": 0.0, "absorption_of_a_small_sphere_in_water_um2_per_um3": {"400 to 700 nm": 15, "700 to 1350 nm": 7.0}, "mean_interband_ε2_from_800_to_2500_nm": 16}, "ground_state": {"method": "r²SCAN", "program": "dft", "energy_above_hull_meV_per_atom": 25, "magnetic_order": "none"}, "notes_on_the_results": {"notes": ["The mean ε₁ first rises through zero at 1.04 eV, but with an ε₂ of 12 that is too damped to count as a plasmon. The lowest zero that is sharp, or has little loss, is the plasmon at 12.78 eV.", "Up to 8 eV, the mean ε₂ of the transitions between bands has a local peak of 20 at 1.6 eV. It is already over 1 at 0.3 eV, the lowest energy that is looked at, so no onset is given. A clear window, in which it stays under 1 just above the plasmon, is looked for only where the plasmon lies under 5 eV.", "At 633 nm, depending on the polarisation, it reflects 50% across c and 47% along c, a contrast of 3 points.", "Between 0.5 and 5 eV, a small sphere of it in water absorbs with its most prominent peak at 1.00 eV, where its cross-section for each volume is 9.2 μm² per μm³ and ε is −2.9 + 11i for the polarisation that absorbs most. By 5 eV that cross-section has risen further, to 93. The sphere's plasmon needs ε₁ near −3.5 and a small ε₂.", "From 2.61 eV to 2.93 eV, ε₁ is negative for one polarisation and positive for another. But to count as hyperbolic it has to be larger in size than ε₂ in both, and no such range is 0.05 eV wide. Within that stretch it comes nearest at 2.72 eV, where ε is 0.61 + 15i across c and −0.80 + 16i along c."]}, "run_times": {"this_property": ["r²SCAN single point with independent-particle optics (8 atoms, 392 k-points, 117 bands, k·p interpolation between the k-points): 50 s on 4 vCPUs (AMD EPYC)."]}}